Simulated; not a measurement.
{"formula": "BaY2Si3O10", "space_group": "P2_1/m", "property": "phonon spectrum", "method": {"name": "harmonic phonons by finite displacements in r²SCAN", "program": "The DFT code for the forces and phonopy 4.13 for the interpolation, with our own scripts for the force constants and sums", "known_error": "In our tests of r²SCAN on insulators without moments, the highest optical frequency at Γ, without any longitudinal shift, was typically 1.3% from the measured one (91 crystals) and the entropy at 298 K 1.2% (62), with nine in ten within about 6 and 4%, but one soft polar mode was 30% too low."}, "notes": ["The force constants are from frozen waves at 8 distinct wavevectors, on a superlattice that is at least 10 Å across.", "The LO–TO splitting is from Born charges and ε∞ found by perturbation theory with r²SCAN.", "The optical frequencies at Γ are without the shift of the longitudinal modes.", "The sums over the modes are given whether or not the crystal survives to each temperature, and leave out anharmonicity and thermal expansion.", "An instability between the calculated wavevectors could be missed, as could a weak one to a uniform strain.", "The Debye temperature is that of a Debye spectrum with the same mean frequency, and can lie far from the usual one, which rests on the sound waves.", "The dispersion's lines are in the reciprocal axes of the conventional cell, and run from Γ up to the wave that doubles the primitive cell. A point with * is interpolated, which is least sure for the lowest branches, and can make a real mode imaginary. At ζ = 0 the longitudinal modes have their shift for that direction. Only the lowest and the highest modes are listed, and … stands for the rest.", "Wavevectors q are in the reciprocal axes of the conventional cell.", "The remaining notes are on the crystal's structure and ground state.", "The gap in r²SCAN is typically 20 to 30% too narrow, by our tests."], "values": {"has_imaginary_modes": false, "highest_frequency_cm-1": 1084, "optical_frequencies_at_gamma_cm-1": [63, 74, 78, 84, 99, 99, 102, 104, 106, 113, 119, 121, 126, 135, 151, 153, 153, 165, 166, 175, 183, 184, 189, 208, 209, 215, 221, 228, 235, 238, 241, 242, 273, 276, 280, 280, 295, 302, 313, 319, 336, 344, 346, 349, 361, 367, 372, 376, 391, 403, 407, 415, 438, 454, 461, 461, 468, 473, 480, 492, 494, 519, 520, 533, 536, 536, 552, 560, 562, 648, 653, 697, 704, 850, 856, 870, 883, 902, 907, 916, 919, 941, 941, 964, 967, 974, 978, 979, 994, 999, 1002, 1007, 1064], "highest_longitudinal_frequency_at_gamma_cm-1": 1084, "frequencies_at_zone_boundary_cm-1": {"q = (0, 1/2, 0)": [34, 34, 51, 51, 73, 73, 87, 87, 96, 96, 107, 107, 117, 117, 124, 124, 140, 140, 155, 155, 171, 171, 178, 178, 198, 198, 208, 208, 216, 216, 228, 228, 246, 246, 266, 266, 278, 278, 286, 286, 308, 308, 332, 332, 345, 345, 351, 351, 372, 372, 386, 386, 406, 406, 427, 427, 457, 457, 471, 471, 481, 481, 494, 494, 528, 528, 535, 535, 554, 554, 570, 570, 650, 650, 702, 702, 856, 856, 876, 876, 908, 908, 919, 919, 941, 941, 965, 965, 975, 975, 993, 993, 1003, 1003, 1067, 1067], "q = (0, 1/2, 1/2)": [54, 54, 77, 77, 87, 87, 88, 88, 96, 96, 114, 114, 124, 124, 129, 129, 154, 154, 157, 157, 169, 169, 182, 182, 204, 204, 215, 215, 232, 232, 236, 236, 239, 239, 255, 255, 270, 270, 284, 284, 316, 316, 340, 340, 348, 348, 357, 357, 378, 378, 394, 394, 407, 407, 412, 412, 455, 455, 470, 470, 473, 473, 486, 486, 502, 502, 536, 536, 557, 557, 568, 568, 652, 652, 703, 703, 854, 854, 867, 867, 930, 930, 938, 938, 942, 942, 961, 961, 978, 978, 988, 988, 1004, 1004, 1065, 1065], "q = (0, 0, 1/2)": [57, 61, 68, 75, 76, 85, 89, 93, 96, 98, 105, 119, 126, 126, 131, 140, 148, 152, 160, 162, 167, 172, 172, 185, 196, 209, 213, 214, 225, 228, 229, 236, 240, 247, 260, 264, 270, 276, 279, 288, 303, 326, 335, 337, 350, 355, 362, 363, 371, 379, 385, 394, 398, 406, 410, 436, 439, 462, 462, 463, 477, 478, 483, 490, 501, 513, 516, 552, 552, 555, 569, 570, 651, 656, 696, 707, 850, 858, 866, 867, 930, 931, 932, 935, 943, 950, 955, 973, 974, 982, 986, 986, 994, 1019, 1054, 1070], "q = (1/2, 0, 0)": [59, 62, 71, 79, 89, 89, 89, 90, 93, 106, 106, 111, 119, 120, 124, 127, 143, 147, 163, 165, 171, 173, 177, 186, 189, 194, 195, 207, 223, 224, 227, 235, 240, 250, 267, 271, 275, 278, 286, 294, 313, 318, 334, 338, 340, 346, 347, 349, 354, 373, 389, 394, 402, 406, 414, 416, 450, 455, 465, 467, 485, 493, 494, 508, 515, 516, 528, 532, 542, 547, 556, 566, 649, 666, 693, 715, 856, 858, 869, 882, 916, 916, 922, 924, 939, 948, 970, 974, 976, 988, 992, 997, 1008, 1008, 1010, 1062], "q = (1/2, 0, 1/2)": [60, 62, 65, 72, 92, 92, 96, 100, 117, 120, 121, 124, 131, 134, 143, 144, 150, 153, 155, 156, 160, 168, 183, 188, 196, 209, 217, 220, 226, 229, 234, 237, 247, 257, 266, 268, 280, 287, 293, 296, 322, 322, 324, 327, 338, 347, 355, 356, 366, 372, 379, 391, 401, 406, 407, 424, 438, 460, 461, 466, 471, 477, 491, 493, 499, 511, 529, 530, 541, 556, 558, 573, 654, 678, 701, 703, 852, 854, 860, 872, 902, 912, 936, 948, 956, 962, 968, 979, 984, 988, 988, 995, 997, 1007, 1030, 1049], "q = (1/2, 1/2, 1/2)": [64, 64, 69, 69, 91, 91, 109, 109, 113, 113, 124, 124, 131, 131, 138, 138, 150, 150, 159, 159, 166, 166, 184, 184, 205, 205, 215, 215, 232, 232, 233, 233, 250, 250, 269, 269, 283, 283, 293, 293, 320, 320, 329, 329, 346, 346, 353, 353, 363, 363, 387, 387, 406, 406, 412, 412, 450, 450, 471, 471, 475, 475, 484, 484, 513, 513, 523, 523, 544, 544, 570, 570, 665, 665, 702, 702, 852, 852, 866, 866, 907, 907, 946, 946, 952, 952, 976, 976, 984, 984, 996, 996, 1001, 1001, 1038, 1038], "q = (1/2, 1/2, 0)": [64, 64, 73, 73, 84, 84, 98, 98, 100, 100, 107, 107, 113, 113, 131, 131, 147, 147, 161, 161, 173, 173, 181, 181, 192, 192, 202, 202, 221, 221, 238, 238, 240, 240, 270, 270, 277, 277, 290, 290, 316, 316, 327, 327, 339, 339, 358, 358, 372, 372, 384, 384, 402, 402, 411, 411, 457, 457, 474, 474, 486, 486, 498, 498, 507, 507, 534, 534, 546, 546, 563, 563, 655, 655, 706, 706, 857, 857, 875, 875, 916, 916, 924, 924, 943, 943, 976, 976, 980, 980, 990, 990, 1004, 1004, 1044, 1044]}, "dispersion_cm-1": {"(ζ, 0, 0)": {"ζ = 0": [0, 0, 0, 63, 74, 78, 84, 99, 102, 103, 104, 107, 119, 120, 121, 126, 135, "…", 999, 1002, 1007, 1035, 1082], "ζ = 1/4*": [48, 55, 64, 67, 69, 78, 79, 86, 101, 104, 104, 114, 118, 123, 128, "…", 992, 999, 1011, 1027, 1070], "ζ = 1/2": [59, 62, 71, 79, 89, 89, 89, 90, 93, 106, 106, 111, 119, 120, 124, "…", 997, 1007, 1008, 1010, 1062]}, "(0, ζ, 0)": {"ζ = 0": [0, 0, 0, 74, 74, 78, 84, 99, 99, 103, 105, 107, 113, 119, 123, 126, 135, 151, "…", 994, 1002, 1007, 1064, 1070], "ζ = 1/4*": [15, 26, 37, 56, 74, 81, 87, 94, 99, 99, 104, 110, 111, 121, 125, "…", 994, 1002, 1006, 1065, 1069], "ζ = 1/2": [34, 34, 51, 51, 73, 73, 87, 87, 96, 96, 107, 107, 117, 117, 124, 124, 140, 140, 155, 155, 171, 171, 178, 178, 198, 198, 208, 208, 216, 216, "…", 965, 965, 975, 975, 993, 993, 1003, 1003, 1067, 1067]}, "(0, 0, ζ)": {"ζ = 0": [0, 0, 0, 63, 74, 78, 84, 99, 102, 104, 104, 107, 115, 119, 121, 126, 135, "…", 999, 1002, 1007, 1059, 1070], "ζ = 1/4*": [32, 41, 75, 77, 82, 82, 86, 91, 98, 99, 108, 109, 114, 122, 127, "…", 991, 998, 1014, 1056, 1070], "ζ = 1/2": [57, 61, 68, 75, 76, 85, 89, 93, 96, 98, 105, 119, 126, 126, 131, 140, "…", 986, 994, 1019, 1054, 1070]}}, "density_of_states": {"bin_width_cm-1": 100, "percent_of_modes": [9, 18, 15, 13, 12, 8, 3, 2, 4, 13, 4]}, "mean_frequency_cm-1": 442, "mean_frequency_by_element_cm-1": {"Ba": 93, "Y": 192, "Si": 589, "O": 483}, "debye_temperature_of_the_mean_frequency_K": 848, "widest_gap_cm-1": 135, "branch_groups": [{"branches": 72, "range_cm-1": [0, 580], "kinetic_energy_percent": {"O": 62, "Y": 17, "Si": 14}}, {"branches": 2, "range_cm-1": [648, 678], "kinetic_energy_percent": {"O": 57, "Si": 42}}, {"branches": 2, "range_cm-1": [692, 715], "kinetic_energy_percent": {"Si": 60, "O": 40}}, {"branches": 4, "range_cm-1": [850, 883], "kinetic_energy_percent": {"O": 79, "Si": 21}}, {"branches": 16, "range_cm-1": [902, 1084], "kinetic_energy_percent": {"O": 66, "Si": 34}}], "zero_point_energy_meV_per_atom": 82.2, "vibrational_free_energy_meV_per_atom": {"50 K": 82, "100 K": 80, "200 K": 72, "298 K": 56, "600 K": -24, "1000 K": -182}, "vibrational_entropy_J_per_K_mol_atoms": {"50 K": 1.4, "100 K": 4.8, "200 K": 12.0, "298 K": 18.1, "600 K": 32.0, "1000 K": 43.7}, "isochoric_heat_capacity_J_per_K_mol_atoms": {"50 K": 3.0, "100 K": 7.3, "200 K": 13.5, "298 K": 17.2, "600 K": 22.1, "1000 K": 23.8}, "isochoric_specific_heat_at_298_K_J_per_g_K": 0.491, "mean_on_site_force_constant_N_per_m": {"Ba": 87, "Y": 251, "Si": 735, "O": 299}, "rms_displacement_along_one_axis_at_298_K_Å": {"Ba": 0.093, "Y": 0.074, "Si": 0.07, "O": 0.095}, "rms_displacement_along_one_axis_at_0_K_Å": {"Ba": 0.039, "Y": 0.036, "Si": 0.041, "O": 0.059}, "rms_displacement_by_axis_at_298_K_Å": {"Ba": {"a": 0.09, "b": 0.101, "c": 0.084}, "Y": {"a": 0.078, "b": 0.074, "c": 0.069}, "Si": {"a": 0.068, "b": 0.074, "c": 0.067}, "O": {"a": 0.092, "b": 0.097, "c": 0.093}}}, "structure": {"cell": {"a": 5.414, "b": 12.2, "c": 6.867, "beta": 106.5}, "sites": [["Ba", "2e", 0.2381, 0.25, 0.4827], ["Y", "4f", 0.1581, 0.599, 0.1842], ["Si", "2e", 0.418, 0.25, 0.0119], ["Si", "4f", 0.3045, 0.5615, 0.7135], ["O", "2e", 0.1249, 0.25, 0.8656], ["O", "2e", 0.6281, 0.25, 0.8858], ["O", "4f", 0.1032, 0.5506, 0.8514], ["O", "4f", 0.1637, 0.6229, 0.5033], ["O", "4f", 0.4326, 0.0547, 0.6903], ["O", "4f", 0.4523, 0.1428, 0.1613]], "relaxed_in": "r²SCAN", "starting_structure": "a measured one from the Crystallography Open Database"}, "ground_state": {"method": "r²SCAN", "program": "dft", "energy_above_hull_meV_per_atom": 0, "magnetic_order": "none"}, "notes_on_the_results": {"notes": ["The zone's boundary is listed only where a wave doubles the cell. The softest mode there has 33% of its kinetic energy on Y, 30% on O, 22% on Ba and 15% on Si, and moves the atoms mostly along c."]}, "run_times": {"this_property": ["r²SCAN single point (32 atoms, 32 k-points): 44 s on 4 vCPUs (AMD EPYC).", "r²SCAN single point, 226 runs: from 10 s (32 atoms, 32 k-points) to 36 s (64 atoms, 16 k-points) on 16 vCPUs (AMD EPYC), summing to 83 min.", "r²SCAN DFPT permittivity and Born charges with their ground state (32 atoms, 24 k-points, further k-points of its own for the field's response): 27 s on 16 vCPUs (AMD EPYC).", "phonopy, phonon spectrum and thermal properties from given force constants (32 atoms): 21 s on 4 vCPUs (Intel Xeon).", "phonopy, phonon density of states from given force constants (32 atoms): 6 s on 4 vCPUs (Intel Xeon).", "phonopy, phonon dispersion from given force constants (32 atoms): 2 s on 4 vCPUs (Intel Xeon).", "Together these used 22 vCPU-hours."]}}